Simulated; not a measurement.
{"material": "amorphous Ge₁O₁.₇₁N₀.₁₉ on GaN", "family": "amorphous insulators on GaN and silicon carbide", "design": {"channel": "GaN", "host": "Ge", "guest": null, "share": 0.5, "nitrogen": 0.1}, "what": "one cell of amorphous Ge₁O₁.₇₁N₀.₁₉", "formula": "Ge40N8O68", "method": "Quenched from the melt with the learned potential PET-MAD, which also gave the vibrations, and relaxed with its cell in r²SCAN (our DFT code). The gap with vibrations is from one snapshot, so its difference from the gap at rest is noisy. A gap is at Γ. It passes over one filled level for every 20 anions, and up to as many empty ones that are spread over fewer than ten atoms. The optical permittivity is from r²SCAN in VASP.", "check_against_measurements": {"summary": "Barriers for holes were compared with 18 photoemission values from three groups, mostly of simple oxides on GaN. A change of insulator within one group's values was 0.63 eV off, against 1.03 eV for predicting no change, but among the metal oxides alone it was hardly better than predicting no change. Barriers for electrons failed the same check (1.6 eV off, no better than no change), and oxynitrides, the interface's own dipole and the other properties are unchecked.", "properties": {"barrier for holes": {"bar": "missed, with an error in a change of 0.63 eV, where 0.5 was allowed and predicting no change gives 1.03", "least_change_taken_as_resolved": "0.65 eV"}}, "failed": {"barrier for electrons": "an error in a change of 1.63 eV, against a bar of 0.50 and 1.60 for predicting no change"}}, "known_limit": "Against 12 measured cases on GaN and SiC, ten of this method's conduction edges were within about 0.8 eV, as often high as low. MgO's was about 3 eV too low, and that of an oxide of Al and Ti 1.5 eV too high. So a change in the barrier for electrons between insulators was no better than predicting none.", "caveats": ["By our own rule, a cell is partly crystallised if its cations' strongest Bragg peak is over half a perfect crystal's. Glassy ones have 0.15 to 0.4 of it, and some lie between.", "The hybrid's gaps of these glasses can miss those of real films by about 2 eV either way. Silica's is 9.9 eV against a measured 8.9 (Afanas'ev and Stesmans, 2000), and MgO's barriers on GaN are 2.3 eV for holes and 0.1 for electrons, against a measured 1.2 and 2.8 (Supardan and colleagues, 2019)."], "quench_ps": 14.7, "partly_crystallised": false, "density_g_cm3": 3.796, "optical_permittivity_zz": 2.826, "gap_ev": {"r2scan": 3.086, "hse06": 4.234, "dielectric_dependent_pbe0": 6.023, "dielectric_dependent_pbe0_with_vibrations": 5.801}, "cations": {"Ge": {"anions_around": 4.075, "median_bond_angstrom": 1.758}}, "largest_force_left_ev_angstrom": 0.051, "structure_from_learned_potential": {"lattice_angstrom": [[12.176, 0.0, 0.0], [0.0, 12.176, 0.0], [0.0, 0.0, 12.176]], "sites_fractional": [["O", 0.2978, 0.6817, 0.8126], ["N", 0.0549, 0.698, 0.7283], ["O", 0.6044, 0.3511, 0.6403], ["O", 0.8883, 0.3914, 0.3773], ["Ge", 0.596, 0.5161, 0.9643], ["O", 0.3591, 0.0466, 0.0135], ["O", 0.8317, 0.7546, 0.6442], ["Ge", 0.7246, 0.2775, 0.643], ["Ge", 0.3046, 0.9058, 0.2719], ["Ge", 0.6053, 0.5589, 0.4881], ["O", 0.2377, 0.1943, 0.1673], ["Ge", 0.9876, 0.4207, 0.8903], ["Ge", 0.6411, 0.9716, 0.0373], ["O", 0.3337, 0.8434, 0.4011], ["Ge", 0.6279, 0.1035, 0.8195], ["O", 0.8909, 0.4045, 0.1495], ["Ge", 0.8218, 0.9532, 0.8835], ["Ge", 0.208, 0.7025, 0.7014], ["Ge", 0.5698, 0.4745, 0.714], ["Ge", 0.5636, 0.3425, 0.1483], ["O", 0.6425, 0.4591, 0.8366], ["O", 0.9739, 0.1536, 0.4955], ["O", 0.7262, 0.2163, 0.7852], ["O", 0.8246, 0.7656, 0.4218], ["Ge", 0.0421, 0.6091, 0.4151], ["Ge", 0.8268, 0.829, 0.1188], ["O", 0.1049, 0.3493, 0.2814], ["N", 0.966, 0.5525, 0.536], ["O", 0.6396, 0.248, 0.2443], ["O", 0.1592, 0.9103, 0.2741], ["O", 0.23, 0.3728, 0.7319], ["Ge", 0.4322, 0.3946, 0.3675], ["O", 0.3095, 0.4153, 0.2984], ["O", 0.0995, 0.3516, 0.4977], ["O", 0.9974, 0.4565, 0.7508], ["N", 0.8856, 0.3146, 0.9239], ["Ge", 0.9294, 0.0293, 0.2603], ["Ge", 0.8701, 0.1935, 0.8418], ["N", 0.7496, 0.1484, 0.5706], ["O", 0.342, 0.0456, 0.7812], ["O", 0.0677, 0.7482, 0.4395], ["O", 0.6479, 0.0938, 0.9629], ["O", 0.282, 0.808, 0.6347], ["O", 0.194, 0.1846, 0.6108], ["O", 0.1499, 0.9453, 0.5069], ["Ge", 0.4289, 0.0878, 0.4132], ["O", 0.6356, 0.0209, 0.1709], ["O", 0.4286, 0.4842, 0.7381], ["O", 0.4995, 0.617, 0.9133], ["O", 0.4068, 0.2353, 0.6427], ["N", 0.3745, 0.0218, 0.5389], ["O", 0.882, 0.078, 0.9224], ["Ge", 0.3708, 0.1789, 0.216], ["Ge", 0.1047, 0.2077, 0.501], ["O", 0.5699, 0.0918, 0.4392], ["O", 0.8423, 0.3549, 0.6176], ["Ge", 0.8101, 0.8482, 0.5396], ["N", 0.3471, 0.8309, 0.1532], ["O", 0.7616, 0.5719, 0.2636], ["O", 0.1091, 0.3593, 0.9323], ["O", 0.8976, 0.715, 0.0707], ["Ge", 0.8191, 0.3137, 0.0633], ["Ge", 0.8439, 0.6242, 0.9725], ["O", 0.3055, 0.3694, 0.4937], ["Ge", 0.408, 0.0942, 0.6638], ["O", 0.8035, 0.0803, 0.3092], ["O", 0.0161, 0.1326, 0.212], ["O", 0.8362, 0.6736, 0.8388], ["N", 0.7555, 0.886, 0.9991], ["O", 0.6127, 0.675, 0.4022], ["O", 0.5088, 0.4464, 0.0532], ["O", 0.4579, 0.2381, 0.1212], ["O", 0.1723, 0.1566, 0.384], ["O", 0.4884, 0.4766, 0.4732], ["Ge", 0.2394, 0.3625, 0.8748], ["Ge", 0.1264, 0.211, 0.2567], ["Ge", 0.0851, 0.8826, 0.3942], ["Ge", 0.7169, 0.1373, 0.209], ["O", 0.7132, 0.5844, 0.0159], ["O", 0.6825, 0.3543, 0.0535], ["Ge", 0.3814, 0.5692, 0.8479], ["Ge", 0.285, 0.9001, 0.525], ["O", 0.4139, 0.2306, 0.3569], ["Ge", 0.8774, 0.4846, 0.2668], ["O", 0.6787, 0.9098, 0.5341], ["Ge", 0.2806, 0.3033, 0.6189], ["O", 0.5328, 0.4198, 0.2684], ["O", 0.8959, 0.9564, 0.5877], ["O", 0.1701, 0.5499, 0.4017], ["Ge", 0.9213, 0.7566, 0.7574], ["Ge", 0.3782, 0.1295, 0.8966], ["O", 0.5034, 0.1779, 0.8433], ["Ge", 0.4021, 0.9174, 0.0588], ["O", 0.6012, 0.5878, 0.6304], ["N", 0.3808, 0.0396, 0.2811], ["O", 0.1902, 0.5745, 0.6328], ["O", 0.9626, 0.9509, 0.3759], ["O", 0.9202, 0.9313, 0.1556], ["O", 0.9529, 0.5312, 0.9722], ["O", 0.5263, 0.8933, 0.9957], ["Ge", 0.6439, 0.0463, 0.5519], ["O", 0.718, 0.9893, 0.7852], ["O", 0.8161, 0.1778, 0.1106], ["O", 0.3006, 0.4802, 0.9264], ["Ge", 0.7346, 0.6992, 0.3271], ["Ge", 0.1918, 0.4089, 0.3895], ["Ge", 0.89, 0.0993, 0.5956], ["O", 0.9382, 0.1618, 0.7188], ["O", 0.9306, 0.884, 0.823], ["O", 0.558, 0.0681, 0.6748], ["Ge", 0.8621, 0.448, 0.5073], ["O", 0.7303, 0.493, 0.4763], ["O", 0.7276, 0.7951, 0.2189], ["O", 0.2931, 0.2384, 0.9197], ["O", 0.9753, 0.5888, 0.2896], ["Ge", 0.0467, 0.5592, 0.6626]]}, "structure_after_r2scan": {"lattice_angstrom": [[12.48, -0.263, 0.217], [-0.263, 11.792, 0.007], [0.217, 0.007, 12.212]], "sites_fractional": [["O", 0.2936, 0.6759, 0.815], ["N", 0.0535, 0.6943, 0.7288], ["O", 0.5994, 0.3482, 0.6403], ["O", 0.8758, 0.3882, 0.3787], ["Ge", 0.5914, 0.5224, 0.9607], ["O", 0.3442, 0.0287, 0.0139], ["O", 0.841, 0.7458, 0.6324], ["Ge", 0.7169, 0.2782, 0.6451], ["Ge", 0.3101, 0.8935, 0.2761], ["Ge", 0.6115, 0.5632, 0.49], ["O", 0.2485, 0.1949, 0.1731], ["Ge", 0.9895, 0.4215, 0.8911], ["Ge", 0.6406, 0.9749, 0.0401], ["O", 0.3265, 0.8325, 0.4074], ["Ge", 0.6205, 0.1002, 0.8261], ["O", 0.896, 0.4018, 0.1492], ["Ge", 0.8104, 0.9481, 0.875], ["Ge", 0.205, 0.6999, 0.7081], ["Ge", 0.565, 0.4745, 0.7134], ["Ge", 0.5723, 0.34, 0.1503], ["O", 0.6347, 0.4617, 0.8336], ["O", 0.9714, 0.1684, 0.4926], ["O", 0.7189, 0.2187, 0.7862], ["O", 0.8242, 0.7738, 0.4125], ["Ge", 0.0484, 0.6103, 0.4117], ["Ge", 0.8237, 0.8338, 0.1128], ["O", 0.1218, 0.3599, 0.2825], ["N", 0.9733, 0.5487, 0.5333], ["O", 0.6443, 0.2471, 0.2509], ["O", 0.1696, 0.906, 0.27], ["O", 0.2274, 0.3701, 0.7386], ["Ge", 0.4409, 0.395, 0.3696], ["O", 0.3241, 0.4264, 0.3055], ["O", 0.1072, 0.3604, 0.4974], ["O", 0.9998, 0.4442, 0.7489], ["N", 0.8825, 0.3158, 0.9244], ["Ge", 0.9311, 0.0374, 0.2559], ["Ge", 0.8602, 0.1972, 0.8369], ["N", 0.7451, 0.1496, 0.5693], ["O", 0.3372, 0.0338, 0.781], ["O", 0.0587, 0.755, 0.4383], ["O", 0.6511, 0.102, 0.9663], ["O", 0.2749, 0.8142, 0.6425], ["O", 0.1881, 0.1838, 0.6088], ["O", 0.1511, 0.9507, 0.5042], ["Ge", 0.436, 0.0838, 0.4153], ["O", 0.6353, 0.0149, 0.1765], ["O", 0.4269, 0.4837, 0.7377], ["O", 0.4947, 0.6205, 0.914], ["O", 0.3997, 0.2368, 0.6532], ["N", 0.3749, 0.0208, 0.5407], ["O", 0.8725, 0.0771, 0.9132], ["Ge", 0.375, 0.1752, 0.2223], ["Ge", 0.1051, 0.212, 0.5008], ["O", 0.5732, 0.0818, 0.4387], ["O", 0.8295, 0.3674, 0.6211], ["Ge", 0.8089, 0.8462, 0.5366], ["N", 0.3644, 0.8153, 0.1636], ["O", 0.7722, 0.5739, 0.255], ["O", 0.1052, 0.3622, 0.9371], ["O", 0.8947, 0.7225, 0.0588], ["Ge", 0.8205, 0.3098, 0.0654], ["Ge", 0.8412, 0.6243, 0.9658], ["O", 0.3097, 0.3755, 0.4998], ["Ge", 0.4083, 0.0909, 0.6667], ["O", 0.8061, 0.0773, 0.313], ["O", 0.0209, 0.1454, 0.2067], ["O", 0.8336, 0.6652, 0.8295], ["N", 0.7487, 0.8857, 0.9988], ["O", 0.6134, 0.6759, 0.3961], ["O", 0.5162, 0.4404, 0.054], ["O", 0.4687, 0.2283, 0.1264], ["O", 0.1687, 0.1566, 0.383], ["O", 0.5038, 0.4653, 0.4782], ["Ge", 0.2344, 0.3548, 0.8801], ["Ge", 0.1338, 0.2168, 0.2569], ["Ge", 0.0885, 0.8913, 0.3891], ["Ge", 0.7184, 0.1332, 0.2188], ["O", 0.7086, 0.5913, 0.0099], ["O", 0.6896, 0.3514, 0.0577], ["Ge", 0.3797, 0.5673, 0.8495], ["Ge", 0.2781, 0.9003, 0.5267], ["O", 0.42, 0.2311, 0.3619], ["Ge", 0.8798, 0.4833, 0.2663], ["O", 0.6776, 0.9005, 0.5425], ["Ge", 0.2798, 0.3033, 0.6231], ["O", 0.54, 0.4224, 0.2674], ["O", 0.8911, 0.9617, 0.5805], ["O", 0.1782, 0.5646, 0.3991], ["Ge", 0.9216, 0.7525, 0.748], ["Ge", 0.3672, 0.1169, 0.8986], ["O", 0.4962, 0.1658, 0.852], ["Ge", 0.404, 0.9071, 0.0612], ["O", 0.6008, 0.5931, 0.6309], ["N", 0.3839, 0.0346, 0.2872], ["O", 0.1886, 0.5715, 0.6335], ["O", 0.9742, 0.9637, 0.369], ["O", 0.9186, 0.9375, 0.1511], ["O", 0.952, 0.5377, 0.9672], ["O", 0.5247, 0.9038, 0.9886], ["Ge", 0.6411, 0.0402, 0.5537], ["O", 0.7042, 0.9838, 0.7868], ["O", 0.8169, 0.1702, 0.1148], ["O", 0.3062, 0.4701, 0.9334], ["Ge", 0.7371, 0.6993, 0.3228], ["Ge", 0.2044, 0.4197, 0.3928], ["Ge", 0.8829, 0.1081, 0.5889], ["O", 0.9268, 0.1725, 0.7118], ["O", 0.919, 0.8855, 0.8107], ["O", 0.5543, 0.069, 0.6751], ["Ge", 0.8589, 0.4552, 0.5066], ["O", 0.7451, 0.5277, 0.4767], ["O", 0.7265, 0.7959, 0.215], ["O", 0.2808, 0.2245, 0.9205], ["O", 0.9838, 0.5844, 0.2892], ["Ge", 0.0472, 0.5521, 0.6588]]}, "run_times": ["r²SCAN and HSE06 on the channel's crystal in our DFT code (4 atoms): 11 s on 16 vCPUs (Intel Xeon).", "melt, quench and vibrations of the glass with PET-MAD, 6 runs (116 atoms): 1,190 to 2,680 s each on 4 vCPUs (AMD EPYC, Intel Xeon).", "r²SCAN relaxation of the glass in our DFT code, 6 runs (116 atoms): 173 to 667 s each on 16 vCPUs (AMD EPYC).", "levels of the glass in our DFT code, once with HSE06 and twice with dielectric-dependent PBE0, 6 runs (116 atoms): 464 to 934 s each on 16 vCPUs (AMD EPYC).", "melt and quench of the insulator on the channel with PET-MAD, 10 runs (299 atoms): 878 to 6,453 s each on 16 vCPUs (AMD EPYC, Intel Xeon).", "r²SCAN relaxation of the stack in our DFT code, 10 runs (389 atoms): 375 to 1,985 s each on 16 vCPUs (AMD EPYC, Intel Xeon)."]}